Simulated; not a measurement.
{"formula": "Ge4Se3S", "space_group": "Pmn2_1", "property": "band gap", "method": {"name": "HSE06, without phonons or spin–orbit coupling, but for the values that name the coupling", "program": "dft", "known_error": "In our tests on 150 semiconductors to which it gave 1 to 4 eV, HSE06 missed the measured gap by 0.3 eV on average, and was up to about 1 eV too narrow in ionic ones."}, "notes": ["HSE06's band edges were sought on its k-mesh, at points where the ground state's bands lie at or near their edges, and where its own levels pointed to a narrower gap. So a place that symmetry doesn't fix is usually taken from those bands, and is only rough.", "Coordinates of k are in the reciprocal axes of the conventional cell."], "structure": {"cell": {"a": 11.241, "b": 5.733, "c": 5.728}, "sites": [["Ge", "2a", 0, 0.2074, 0], ["Ge", "2a", 0, 0.7789, 0.4755], ["Ge", "4b", 0.2488, 0.7232, 0.9951], ["Se", "2a", 0, 0.2253, 0.5438], ["Se", "4b", 0.2499, 0.2703, 0.0458], ["S", "2a", 0, 0.7881, 0.0502]], "relaxed_in": "r²SCAN", "starting_structure": "a calculated one from the Alexandria database"}, "values": {"band_gap_eV": 1.17, "gap_type": "indirect, but nearly direct", "valence_top_at": "near k = (0, 0.5, 0.28)", "conduction_bottom_at": "near k = (0.02, 0.49, 0.49)", "least_direct_gap_eV": 1.19, "least_direct_gap_at": "near k = (0, 0.5, 0.47)", "band_gap_with_spin_orbit_eV": 1.12}, "measured": ["Measured on GeS0.25Se0.75 (alloy, Pnma): band gap 1.27 eV (nanostructure, diffuse reflectance)."], "ground_state": {"method": "r²SCAN", "program": "dft", "energy_above_hull_meV_per_atom": 94, "band_gap_eV": 0.97, "magnetic_order": "none"}, "notes_on_the_results": {"notes": ["At their nearest, the two edges' k-points lie 0.23 Å⁻¹ apart.", "The gap with spin–orbit coupling is HSE06's, less the 0.05 eV that the coupling takes from the gap in r²SCAN on this structure."]}, "run_times": {"this_property": ["HSE06 single point with band energies (16 atoms, 75 k-points, bands at 5 k-points): 1.9 min on 16 vCPUs (AMD EPYC).", "r²SCAN+SOC single point with band energies (16 atoms, 24 k-points, with a search for the band edges over many further k-points): 2.1 min on 16 vCPUs (AMD EPYC).", "Together these used 64 vCPU-minutes.", "Of these, the runs added for a study of the band edges with spin–orbit coupling (methods run: r²SCAN+SOC) used 33 vCPU-minutes.", "A calculation may also rest on runs that weren't added for it."]}}